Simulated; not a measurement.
{"material": "amorphous Al₀.₉Tm₀.₁O₁.₅ on GaN", "family": "amorphous insulators on GaN and silicon carbide", "design": {"channel": "GaN", "host": "Al", "guest": "Tm", "share": 0.1, "nitrogen": 0}, "what": "one periodic stack of amorphous Al₀.₉Tm₀.₁O₁.₅ and GaN(0001), with two interfaces", "formula": "Al45Ga120Tm5H18N120O84", "method": "Quenched from the melt with the learned potential PET-MAD, and partly relaxed in r²SCAN (our DFT code) with the channel's inner planes held. The barriers use this stack's line-up, HSE06 edges for the channel, and dielectric-dependent PBE0 edges for the vibrating glass. The channel is two mirrored halves, whose backs are capped with hydrogen and face each other across a gap.", "check_against_measurements": {"summary": "Barriers for holes were compared with 18 photoemission values from three groups, mostly of simple oxides on GaN. A change of insulator within one group's values was 0.63 eV off, against 1.03 eV for predicting no change, but among the metal oxides alone it was hardly better than predicting no change. Barriers for electrons failed the same check (1.6 eV off, no better than no change), and oxynitrides, the interface's own dipole and the other properties are unchecked.", "properties": {"barrier for holes": {"bar": "missed, with an error in a change of 0.63 eV, where 0.5 was allowed and predicting no change gives 1.03", "least_change_taken_as_resolved": "0.65 eV"}}, "failed": {"barrier for electrons": "an error in a change of 1.63 eV, against a bar of 0.50 and 1.60 for predicting no change"}}, "known_limit": "Against 12 measured cases on GaN and SiC, ten of this method's conduction edges were within about 0.8 eV, as often high as low. MgO's was about 3 eV too low, and that of an oxide of Al and Ti 1.5 eV too high. So a change in the barrier for electrons between insulators was no better than predicting none. Where our DFT code holds a lanthanide's 4f shell in the core, it uses pslibrary's PAW files with an added f projector. That projector was set by agreement with VASP, so a repeat in VASP isn't wholly independent.", "caveats": ["The learned potential treated Tm as Lu. DFT has Tm with its 4f shell in the core, so the edges leave out any 4f levels.", "By our own rule, a cell is partly crystallised if its cations' strongest Bragg peak is over half a perfect crystal's. Glassy ones have 0.15 to 0.4 of it, and some lie between.", "The hybrid's gaps of these glasses can miss those of real films by about 2 eV either way. Silica's is 9.9 eV against a measured 8.9 (Afanas'ev and Stesmans, 2000), and MgO's barriers on GaN are 2.3 eV for holes and 0.1 for electrons, against a measured 1.2 and 2.8 (Supardan and colleagues, 2019)."], "against_photoemission": "This very pair wasn't compared. In the check's Al₂O₃ on GaN, the insulator's conduction edge over the channel's valence edge is 0.13 eV above the median of 3 series of measurements (whose values span 0.8 eV), and the barrier for holes is within 0.1 eV of the median of 2 series of measurements (whose values span 0.8 eV). This design may miss by another amount.", "quench_ps": 14.1, "partly_crystallised": false, "strongest_bragg_peak_of_the_cations": 0.242, "barriers_ev": {"electrons": 2.363, "holes": 1.456}, "r2scan_gap_at_one_k_point_ev": 1.995, "largest_force_left_ev_angstrom": 0.048, "structure_from_learned_potential": {"lattice_angstrom": [[9.567, 5.524, 0.0], [-9.567, 5.524, 0.0], [0.0, 0.0, 45.917]], "sites_fractional": [["Ga", 0.0043, 0.504, 0.6094], ["Ga", 0.1663, 0.8352, 0.6082], ["Ga", 0.0065, 0.007, 0.6088], ["Ga", 0.1626, 0.3355, 0.6104], ["Ga", 0.3356, 0.6737, 0.6104], ["Ga", 0.3388, 0.1699, 0.6105], ["Ga", 0.4954, 0.5021, 0.6139], ["Ga", 0.6747, 0.8413, 0.6112], ["Ga", 0.5003, 0.0007, 0.6092], ["Ga", 0.6679, 0.3433, 0.608], ["Ga", 0.834, 0.6699, 0.613], ["Ga", 0.8334, 0.1796, 0.6115], ["N", 0.1704, 0.6713, 0.5956], ["N", 0.3335, 0.0017, 0.5962], ["N", 0.1741, 0.1737, 0.5967], ["N", 0.3319, 0.504, 0.5986], ["N", 0.5051, 0.8357, 0.5964], ["N", 0.4989, 0.3412, 0.5964], ["N", 0.6643, 0.6675, 0.599], ["N", 0.8389, 0.0115, 0.5981], ["N", 0.6641, 0.1712, 0.5966], ["N", 0.8395, 0.5083, 0.5966], ["N", 0.9996, 0.8368, 0.5959], ["N", 0.9993, 0.3368, 0.5953], ["Ga", 0.1673, 0.667, 0.5537], ["Ga", 0.3334, 0.0004, 0.5539], ["Ga", 0.1682, 0.168, 0.5543], ["Ga", 0.3337, 0.5005, 0.5552], ["Ga", 0.5007, 0.8331, 0.5542], ["Ga", 0.4993, 0.3348, 0.5543], ["Ga", 0.666, 0.6659, 0.5556], ["Ga", 0.8339, 0.0019, 0.5548], ["Ga", 0.6666, 0.1671, 0.5542], ["Ga", 0.835, 0.5021, 0.5543], ["Ga", 0.9992, 0.833, 0.5541], ["Ga", 0.9997, 0.3334, 0.5538], ["N", 0.0, 0.5, 0.5406], ["N", 0.1667, 0.8333, 0.5406], ["N", 0.0, 0.0, 0.5406], ["N", 0.1667, 0.3333, 0.5406], ["N", 0.3333, 0.6667, 0.5406], ["N", 0.3333, 0.1667, 0.5406], ["N", 0.5, 0.5, 0.5406], ["N", 0.6667, 0.8333, 0.5406], ["N", 0.5, 0.0, 0.5406], ["N", 0.6667, 0.3333, 0.5406], ["N", 0.8333, 0.6667, 0.5406], ["N", 0.8333, 0.1667, 0.5406], ["Ga", 0.0, 0.5, 0.4979], ["Ga", 0.1667, 0.8333, 0.4979], ["Ga", 0.0, 0.0, 0.4979], ["Ga", 0.1667, 0.3333, 0.4979], ["Ga", 0.3333, 0.6667, 0.4979], ["Ga", 0.3333, 0.1667, 0.4979], ["Ga", 0.5, 0.5, 0.4979], ["Ga", 0.6667, 0.8333, 0.4979], ["Ga", 0.5, 0.0, 0.4979], ["Ga", 0.6667, 0.3333, 0.4979], ["Ga", 0.8333, 0.6667, 0.4979], ["Ga", 0.8333, 0.1667, 0.4979], ["N", 0.1667, 0.6667, 0.484], ["N", 0.3333, 1.0, 0.484], ["N", 0.1667, 0.1667, 0.484], ["N", 0.3333, 0.5, 0.484], ["N", 0.5, 0.8333, 0.484], ["N", 0.5, 0.3333, 0.484], ["N", 0.6667, 0.6667, 0.484], ["N", 0.8333, 1.0, 0.484], ["N", 0.6667, 0.1667, 0.484], ["N", 0.8333, 0.5, 0.484], ["N", 0.0, 0.8333, 0.484], ["N", 1.0, 0.3333, 0.484], ["Ga", 0.1667, 0.6667, 0.4414], ["Ga", 0.3333, 1.0, 0.4414], ["Ga", 0.1667, 0.1667, 0.4414], ["Ga", 0.3333, 0.5, 0.4414], ["Ga", 0.5, 0.8333, 0.4414], ["Ga", 0.5, 0.3333, 0.4414], ["Ga", 0.6667, 0.6667, 0.4414], ["Ga", 0.8333, 1.0, 0.4414], ["Ga", 0.6667, 0.1667, 0.4414], ["Ga", 0.8333, 0.5, 0.4414], ["Ga", 0.0, 0.8333, 0.4414], ["Ga", 1.0, 0.3333, 0.4414], ["N", 0.0, 0.5, 0.4274], ["N", 0.1667, 0.8333, 0.4274], ["N", 0.0, 0.0, 0.4274], ["N", 0.1667, 0.3333, 0.4274], ["N", 0.3333, 0.6667, 0.4274], ["N", 0.3333, 0.1667, 0.4274], ["N", 0.5, 0.5, 0.4274], ["N", 0.6667, 0.8333, 0.4274], ["N", 0.5, 0.0, 0.4274], ["N", 0.6667, 0.3333, 0.4274], ["N", 0.8333, 0.6667, 0.4274], ["N", 0.8333, 0.1667, 0.4274], ["Ga", 0.0, 0.5, 0.3848], ["Ga", 0.1667, 0.8333, 0.3848], ["Ga", 0.0, 0.0, 0.3848], ["Ga", 0.1667, 0.3333, 0.3848], ["Ga", 0.3333, 0.6667, 0.3848], ["Ga", 0.3333, 0.1667, 0.3848], ["Ga", 0.5, 0.5, 0.3848], ["Ga", 0.6667, 0.8333, 0.3848], ["Ga", 0.5, 0.0, 0.3848], ["Ga", 0.6667, 0.3333, 0.3848], ["Ga", 0.8333, 0.6667, 0.3848], ["Ga", 0.8333, 0.1667, 0.3848], ["N", 0.1667, 0.6667, 0.3709], ["N", 0.3333, 1.0, 0.3709], ["N", 0.1667, 0.1667, 0.3709], ["N", 0.3333, 0.5, 0.3709], ["N", 0.5, 0.8333, 0.3709], ["N", 0.5, 0.3333, 0.3709], ["N", 0.6667, 0.6667, 0.3709], ["N", 0.8333, 1.0, 0.3709], ["N", 0.6667, 0.1667, 0.3709], ["N", 0.8333, 0.5, 0.3709], ["N", 0.0, 0.8333, 0.3709], ["N", 1.0, 0.3333, 0.3709], ["H", 0.3333, 1.0, 0.3486], ["H", 0.1667, 0.1667, 0.3486], ["H", 0.3333, 0.5, 0.3486], ["H", 0.5, 0.8333, 0.3486], ["H", 0.6667, 0.6667, 0.3486], ["H", 0.6667, 0.1667, 0.3486], ["H", 0.8333, 0.5, 0.3486], ["H", 0.0, 0.8333, 0.3486], ["H", 1.0, 0.3333, 0.3486], ["Ga", 0.002, 0.4974, 0.0021], ["Ga", 0.1742, 0.8381, 0.0001], ["Ga", 0.0012, 0.9989, 0.0016], ["Ga", 0.1723, 0.3361, 0.0021], ["Ga", 0.341, 0.6685, 0.0006], ["Ga", 0.3426, 0.1642, 0.9983], ["Ga", 0.4988, 0.4935, 0.9981], ["Ga", 0.665, 0.8322, 0.002], ["Ga", 0.5049, 0.0009, 0.9999], ["Ga", 0.6687, 0.3389, 0.9968], ["Ga", 0.8407, 0.6709, 0.0004], ["Ga", 0.8374, 0.1674, 0.004], ["N", 0.1707, 0.6672, 0.0125], ["N", 0.3385, 0.9992, 0.015], ["N", 0.1723, 0.1666, 0.0123], ["N", 0.3388, 0.5018, 0.0148], ["N", 0.5012, 0.8342, 0.0155], ["N", 0.5038, 0.3334, 0.0136], ["N", 0.6678, 0.6634, 0.0121], ["N", 0.8348, 0.998, 0.0158], ["N", 0.6701, 0.1724, 0.0126], ["N", 0.836, 0.5014, 0.0139], ["N", 0.006, 0.8353, 0.0148], ["N", 0.0052, 0.3344, 0.0161], ["Ga", 0.1678, 0.6675, 0.0562], ["Ga", 0.3341, 0.0003, 0.0567], ["Ga", 0.1682, 0.1665, 0.0561], ["Ga", 0.3349, 0.5007, 0.0568], ["Ga", 0.4999, 0.8338, 0.0572], ["Ga", 0.5008, 0.3334, 0.0559], ["Ga", 0.6663, 0.6653, 0.0559], ["Ga", 0.8335, 0.9993, 0.0576], ["Ga", 0.6658, 0.1679, 0.0561], ["Ga", 0.8327, 0.4995, 0.0564], ["Ga", 0.0009, 0.8333, 0.0569], ["Ga", 0.0011, 0.3339, 0.0579], ["N", 0.0, 0.5, 0.0705], ["N", 0.1667, 0.8333, 0.0705], ["N", 0.0, 0.0, 0.0705], ["N", 0.1667, 0.3333, 0.0705], ["N", 0.3333, 0.6667, 0.0705], ["N", 0.3333, 0.1667, 0.0705], ["N", 0.5, 0.5, 0.0705], ["N", 0.6667, 0.8333, 0.0705], ["N", 0.5, 0.0, 0.0705], ["N", 0.6667, 0.3333, 0.0705], ["N", 0.8333, 0.6667, 0.0705], ["N", 0.8333, 0.1667, 0.0705], ["Ga", 0.0, 0.5, 0.1131], ["Ga", 0.1667, 0.8333, 0.1131], ["Ga", 0.0, 0.0, 0.1131], ["Ga", 0.1667, 0.3333, 0.1131], ["Ga", 0.3333, 0.6667, 0.1131], ["Ga", 0.3333, 0.1667, 0.1131], ["Ga", 0.5, 0.5, 0.1131], ["Ga", 0.6667, 0.8333, 0.1131], ["Ga", 0.5, 0.0, 0.1131], ["Ga", 0.6667, 0.3333, 0.1131], ["Ga", 0.8333, 0.6667, 0.1131], ["Ga", 0.8333, 0.1667, 0.1131], ["N", 0.1667, 0.6667, 0.1271], ["N", 0.3333, 1.0, 0.1271], ["N", 0.1667, 0.1667, 0.1271], ["N", 0.3333, 0.5, 0.1271], ["N", 0.5, 0.8333, 0.1271], ["N", 0.5, 0.3333, 0.1271], ["N", 0.6667, 0.6667, 0.1271], ["N", 0.8333, 1.0, 0.1271], ["N", 0.6667, 0.1667, 0.1271], ["N", 0.8333, 0.5, 0.1271], ["N", 0.0, 0.8333, 0.1271], ["N", 1.0, 0.3333, 0.1271], ["Ga", 0.1667, 0.6667, 0.1697], ["Ga", 0.3333, 1.0, 0.1697], ["Ga", 0.1667, 0.1667, 0.1697], ["Ga", 0.3333, 0.5, 0.1697], ["Ga", 0.5, 0.8333, 0.1697], ["Ga", 0.5, 0.3333, 0.1697], ["Ga", 0.6667, 0.6667, 0.1697], ["Ga", 0.8333, 1.0, 0.1697], ["Ga", 0.6667, 0.1667, 0.1697], ["Ga", 0.8333, 0.5, 0.1697], ["Ga", 0.0, 0.8333, 0.1697], ["Ga", 1.0, 0.3333, 0.1697], ["N", 0.0, 0.5, 0.1836], ["N", 0.1667, 0.8333, 0.1836], ["N", 0.0, 0.0, 0.1836], ["N", 0.1667, 0.3333, 0.1836], ["N", 0.3333, 0.6667, 0.1836], ["N", 0.3333, 0.1667, 0.1836], ["N", 0.5, 0.5, 0.1836], ["N", 0.6667, 0.8333, 0.1836], ["N", 0.5, 0.0, 0.1836], ["N", 0.6667, 0.3333, 0.1836], ["N", 0.8333, 0.6667, 0.1836], ["N", 0.8333, 0.1667, 0.1836], ["Ga", 0.0, 0.5, 0.2263], ["Ga", 0.1667, 0.8333, 0.2263], ["Ga", 0.0, 0.0, 0.2263], ["Ga", 0.1667, 0.3333, 0.2263], ["Ga", 0.3333, 0.6667, 0.2263], ["Ga", 0.3333, 0.1667, 0.2263], ["Ga", 0.5, 0.5, 0.2263], ["Ga", 0.6667, 0.8333, 0.2263], ["Ga", 0.5, 0.0, 0.2263], ["Ga", 0.6667, 0.3333, 0.2263], ["Ga", 0.8333, 0.6667, 0.2263], ["Ga", 0.8333, 0.1667, 0.2263], ["N", 0.1667, 0.6667, 0.2402], ["N", 0.3333, 1.0, 0.2402], ["N", 0.1667, 0.1667, 0.2402], ["N", 0.3333, 0.5, 0.2402], ["N", 0.5, 0.8333, 0.2402], ["N", 0.5, 0.3333, 0.2402], ["N", 0.6667, 0.6667, 0.2402], ["N", 0.8333, 1.0, 0.2402], ["N", 0.6667, 0.1667, 0.2402], ["N", 0.8333, 0.5, 0.2402], ["N", 0.0, 0.8333, 0.2402], ["N", 1.0, 0.3333, 0.2402], ["H", 0.3333, 1.0, 0.2624], ["H", 0.1667, 0.1667, 0.2624], ["H", 0.3333, 0.5, 0.2624], ["H", 0.5, 0.8333, 0.2624], ["H", 0.6667, 0.6667, 0.2624], ["H", 0.6667, 0.1667, 0.2624], ["H", 0.8333, 0.5, 0.2624], ["H", 0.0, 0.8333, 0.2624], ["H", 1.0, 0.3333, 0.2624], ["O", 0.785, 0.021, 0.9161], ["Al", 0.5496, 0.6337, 0.8865], ["Al", 0.5402, 0.3578, 0.7369], ["O", 0.6643, 0.866, 0.9629], ["O", 0.5623, 0.4373, 0.7016], ["O", 0.9604, 0.9598, 0.9614], ["O", 0.2699, 0.5045, 0.9095], ["O", 0.0043, 0.2982, 0.9109], ["O", 0.5597, 0.4733, 0.7665], ["O", 0.1296, 0.7875, 0.818], ["O", 0.971, 0.4579, 0.9615], ["O", 0.1162, 0.6832, 0.7], ["Al", 0.0018, 0.3518, 0.6713], ["O", 0.0439, 0.0074, 0.6486], ["Al", 0.8862, 0.8086, 0.7254], ["O", 0.4747, 0.6669, 0.8544], ["O", 0.8001, 0.2297, 0.7771], ["Al", 0.4304, 0.544, 0.7605], ["O", 0.2357, 0.229, 0.9058], ["Al", 0.7294, 0.9045, 0.886], ["Al", 0.634, 0.1348, 0.7564], ["O", 0.8717, 0.2641, 0.8378], ["O", 0.0334, 0.494, 0.8697], ["Al", 0.2143, 0.9708, 0.8276], ["O", 0.9882, 0.4736, 0.7468], ["Al", 0.8587, 0.5174, 0.9461], ["O", 0.3583, 0.8365, 0.9207], ["Al", 0.5458, 0.6496, 0.822], ["Al", 0.0127, 0.8439, 0.6624], ["Al", 0.651, 0.4603, 0.7985], ["O", 0.6564, 0.5774, 0.8257], ["Al", 0.601, 0.8346, 0.7237], ["Al", 0.3325, 0.4996, 0.9453], ["O", 0.3741, 0.4533, 0.7262], ["O", 0.3626, 0.2108, 0.7431], ["Al", 0.4647, 0.5285, 0.6924], ["Tm", 0.9986, 0.7505, 0.7802], ["O", 0.9321, 0.1308, 0.685], ["O", 0.5252, 0.4774, 0.8983], ["O", 0.9077, 0.6163, 0.8552], ["O", 0.6719, 0.3867, 0.6469], ["Al", 0.1733, 0.6718, 0.6646], ["O", 0.8292, 0.2422, 0.6494], ["O", 0.147, 0.8101, 0.6489], ["O", 0.8948, 0.653, 0.7319], ["O", 0.6318, 0.9827, 0.8709], ["O", 0.21, 0.0486, 0.7954], ["O", 0.5991, 0.2959, 0.8111], ["Al", 0.5177, 0.1188, 0.8109], ["O", 0.6174, 0.9601, 0.696], ["O", 0.3315, 0.9483, 0.698], ["O", 0.7325, 0.7483, 0.8733], ["Al", 0.2045, 0.0622, 0.8946], ["O", 0.911, 0.8183, 0.8187], ["O", 0.8972, 0.8615, 0.7625], ["Al", 0.301, 0.0547, 0.7645], ["Al", 0.8325, 0.397, 0.7667], ["O", 0.3677, 0.0862, 0.9076], ["O", 0.3396, 0.7054, 0.6514], ["Al", 0.0216, 0.8503, 0.9444], ["O", 0.676, 0.874, 0.6507], ["O", 0.9252, 0.0758, 0.8097], ["O", 0.8909, 0.6823, 0.9606], ["Al", 0.7767, 0.9758, 0.6825], ["O", 0.5658, 0.7685, 0.9097], ["Al", 0.0018, 0.3231, 0.948], ["O", 0.5691, 0.2131, 0.6871], ["Al", 0.0285, 0.1025, 0.8452], ["O", 0.4951, 0.9752, 0.9603], ["O", 0.855, 0.7089, 0.6514], ["O", 0.7458, 0.3357, 0.8947], ["O", 0.4648, 0.4663, 0.6549], ["O", 0.0703, 0.9104, 0.9099], ["O", 0.8811, 0.1663, 0.965], ["Al", 0.8491, 0.9013, 0.7962], ["O", 0.667, 0.8162, 0.8044], ["O", 0.6295, 0.9746, 0.7519], ["Tm", 0.8009, 0.1801, 0.8846], ["Al", 0.0458, 0.3897, 0.8425], ["Al", 0.8273, 0.9979, 0.95], ["Al", 0.7335, 0.3013, 0.6703], ["Al", 0.8793, 0.4941, 0.8834], ["O", 0.4025, 0.5386, 0.8], ["O", 0.1102, 0.2975, 0.6485], ["O", 0.5358, 0.7267, 0.755], ["O", 0.4965, 0.7007, 0.6946], ["O", 0.1281, 0.5344, 0.8186], ["O", 0.6224, 0.0305, 0.8101], ["Al", 0.1655, 0.3294, 0.8948], ["Al", 0.9579, 0.5492, 0.715], ["O", 0.4001, 0.7775, 0.8039], ["O", 0.4915, 0.9787, 0.649], ["O", 0.4669, 0.0732, 0.7732], ["O", 0.6709, 0.3082, 0.745], ["O", 0.1808, 0.8839, 0.7506], ["Al", 0.8116, 0.6986, 0.846], ["Al", 0.5085, 0.8361, 0.6677], ["O", 0.1165, 0.2704, 0.7472], ["O", 0.1219, 0.293, 0.8557], ["O", 0.4491, 0.4503, 0.959], ["O", 0.1523, 0.0454, 0.8549], ["Al", 0.3554, 0.9857, 0.9399], ["Al", 0.1729, 0.8553, 0.7134], ["Al", 0.4288, 0.0629, 0.6719], ["O", 0.3843, 0.1479, 0.9608], ["O", 0.2333, 0.7465, 0.8665], ["Al", 0.0888, 0.6534, 0.8434], ["O", 0.6873, 0.3908, 0.957], ["O", 0.2578, 0.5539, 0.7602], ["O", 0.3887, 0.0166, 0.8357], ["Al", 0.0923, 0.1585, 0.671], ["O", 0.9615, 0.5925, 0.9148], ["O", 0.3768, 0.6659, 0.9604], ["Al", 0.5578, 0.8634, 0.7835], ["Al", 0.8072, 0.145, 0.8094], ["Tm", 0.4425, 0.8592, 0.8503], ["O", 0.8886, 0.0338, 0.8679], ["Tm", 0.1868, 0.653, 0.9071], ["Al", 0.2795, 0.6009, 0.7966], ["O", 0.0524, 0.5125, 0.6482], ["O", 0.033, 0.8817, 0.7003], ["O", 0.8723, 0.4039, 0.6923], ["O", 0.1237, 0.4384, 0.6995], ["O", 0.1694, 0.3747, 0.9623], ["Al", 0.5024, 0.8292, 0.9401], ["Al", 0.2467, 0.2665, 0.7278], ["Al", 0.5148, 0.337, 0.6679], ["Tm", 0.4843, 0.3112, 0.9256], ["O", 0.2331, 0.2079, 0.6928], ["Al", 0.1235, 0.4261, 0.7375], ["O", 0.7687, 0.8543, 0.7103], ["O", 0.8318, 0.5271, 0.7884], ["O", 0.1804, 0.869, 0.9598], ["O", 0.3862, 0.1728, 0.6496]]}, "structure_after_r2scan": {"lattice_angstrom": [[9.567, 5.524, 0.0], [-9.567, 5.524, 0.0], [0.0, 0.0, 45.917]], "sites_fractional": [["Ga", 0.0019, 0.502, 0.6093], ["Ga", 0.1629, 0.8329, 0.6085], ["Ga", 0.0038, 0.0045, 0.6089], ["Ga", 0.1592, 0.3322, 0.6111], ["Ga", 0.3322, 0.6712, 0.6106], ["Ga", 0.3362, 0.167, 0.6107], ["Ga", 0.4924, 0.4986, 0.6142], ["Ga", 0.6708, 0.8381, 0.6116], ["Ga", 0.4978, 0.9981, 0.6096], ["Ga", 0.6656, 0.3409, 0.6084], ["Ga", 0.8306, 0.6678, 0.6128], ["Ga", 0.8311, 0.1771, 0.6119], ["N", 0.1679, 0.6696, 0.5957], ["N", 0.3311, 0.9991, 0.5964], ["N", 0.1718, 0.1717, 0.5969], ["N", 0.3289, 0.5013, 0.5989], ["N", 0.502, 0.8333, 0.5966], ["N", 0.4966, 0.3384, 0.5966], ["N", 0.661, 0.665, 0.5989], ["N", 0.8358, 0.0086, 0.5984], ["N", 0.662, 0.169, 0.5968], ["N", 0.8366, 0.5059, 0.5968], ["N", 0.9969, 0.8346, 0.5958], ["N", 0.9969, 0.3347, 0.5955], ["Ga", 0.1671, 0.6669, 0.5538], ["Ga", 0.3331, 0.0001, 0.5542], ["Ga", 0.168, 0.1679, 0.5545], ["Ga", 0.3332, 0.5, 0.5555], ["Ga", 0.5003, 0.833, 0.5544], ["Ga", 0.4991, 0.3345, 0.5545], ["Ga", 0.6655, 0.6657, 0.5557], ["Ga", 0.8335, 0.0016, 0.5551], ["Ga", 0.6664, 0.1669, 0.5544], ["Ga", 0.8346, 0.5019, 0.5545], ["Ga", 0.9991, 0.8328, 0.5541], ["Ga", 0.9995, 0.3332, 0.554], ["N", 0.0, 0.5, 0.5406], ["N", 0.1667, 0.8333, 0.5406], ["N", 0.0, 0.0, 0.5406], ["N", 0.1667, 0.3333, 0.5406], ["N", 0.3333, 0.6667, 0.5406], ["N", 0.3333, 0.1667, 0.5406], ["N", 0.5, 0.5, 0.5406], ["N", 0.6667, 0.8333, 0.5406], ["N", 0.5, 0.0, 0.5406], ["N", 0.6667, 0.3333, 0.5406], ["N", 0.8333, 0.6667, 0.5406], ["N", 0.8333, 0.1667, 0.5406], ["Ga", 0.0, 0.5, 0.4979], ["Ga", 0.1667, 0.8333, 0.4979], ["Ga", 0.0, 0.0, 0.4979], ["Ga", 0.1667, 0.3333, 0.4979], ["Ga", 0.3333, 0.6667, 0.4979], ["Ga", 0.3333, 0.1667, 0.4979], ["Ga", 0.5, 0.5, 0.4979], ["Ga", 0.6667, 0.8333, 0.4979], ["Ga", 0.5, 0.0, 0.4979], ["Ga", 0.6667, 0.3333, 0.4979], ["Ga", 0.8333, 0.6667, 0.4979], ["Ga", 0.8333, 0.1667, 0.4979], ["N", 0.1667, 0.6667, 0.484], ["N", 0.3333, 1.0, 0.484], ["N", 0.1667, 0.1667, 0.484], ["N", 0.3333, 0.5, 0.484], ["N", 0.5, 0.8333, 0.484], ["N", 0.5, 0.3333, 0.484], ["N", 0.6667, 0.6667, 0.484], ["N", 0.8333, 1.0, 0.484], ["N", 0.6667, 0.1667, 0.484], ["N", 0.8333, 0.5, 0.484], ["N", 0.0, 0.8333, 0.484], ["N", 1.0, 0.3333, 0.484], ["Ga", 0.1667, 0.6667, 0.4414], ["Ga", 0.3333, 1.0, 0.4414], ["Ga", 0.1667, 0.1667, 0.4414], ["Ga", 0.3333, 0.5, 0.4414], ["Ga", 0.5, 0.8333, 0.4414], ["Ga", 0.5, 0.3333, 0.4414], ["Ga", 0.6667, 0.6667, 0.4414], ["Ga", 0.8333, 1.0, 0.4414], ["Ga", 0.6667, 0.1667, 0.4414], ["Ga", 0.8333, 0.5, 0.4414], ["Ga", 0.0, 0.8333, 0.4414], ["Ga", 1.0, 0.3333, 0.4414], ["N", 0.0, 0.5, 0.4274], ["N", 0.1667, 0.8333, 0.4274], ["N", 0.0, 0.0, 0.4274], ["N", 0.1667, 0.3333, 0.4274], ["N", 0.3333, 0.6667, 0.4274], ["N", 0.3333, 0.1667, 0.4274], ["N", 0.5, 0.5, 0.4274], ["N", 0.6667, 0.8333, 0.4274], ["N", 0.5, 0.0, 0.4274], ["N", 0.6667, 0.3333, 0.4274], ["N", 0.8333, 0.6667, 0.4274], ["N", 0.8333, 0.1667, 0.4274], ["Ga", 0.0, 0.5, 0.3848], ["Ga", 0.1667, 0.8333, 0.3848], ["Ga", 0.0, 0.0, 0.3848], ["Ga", 0.1667, 0.3333, 0.3848], ["Ga", 0.3333, 0.6667, 0.3848], ["Ga", 0.3333, 0.1667, 0.3848], ["Ga", 0.5, 0.5, 0.3848], ["Ga", 0.6667, 0.8333, 0.3848], ["Ga", 0.5, 0.0, 0.3848], ["Ga", 0.6667, 0.3333, 0.3848], ["Ga", 0.8333, 0.6667, 0.3848], ["Ga", 0.8333, 0.1667, 0.3848], ["N", 0.1667, 0.6667, 0.3709], ["N", 0.3333, 1.0, 0.3709], ["N", 0.1667, 0.1667, 0.3709], ["N", 0.3333, 0.5, 0.3709], ["N", 0.5, 0.8333, 0.3709], ["N", 0.5, 0.3333, 0.3709], ["N", 0.6667, 0.6667, 0.3709], ["N", 0.8333, 1.0, 0.3709], ["N", 0.6667, 0.1667, 0.3709], ["N", 0.8333, 0.5, 0.3709], ["N", 0.0, 0.8333, 0.3709], ["N", 1.0, 0.3333, 0.3709], ["H", 0.3333, 1.0, 0.3486], ["H", 0.1667, 0.1667, 0.3486], ["H", 0.3333, 0.5, 0.3486], ["H", 0.5, 0.8333, 0.3486], ["H", 0.6667, 0.6667, 0.3486], ["H", 0.6667, 0.1667, 0.3486], ["H", 0.8333, 0.5, 0.3486], ["H", 0.0, 0.8333, 0.3486], ["H", 1.0, 0.3333, 0.3486], ["Ga", 0.9999, 0.4948, 0.002], ["Ga", 0.1712, 0.8353, 0.0001], ["Ga", 0.9982, 0.9958, 0.0014], ["Ga", 0.1698, 0.3327, 0.0019], ["Ga", 0.3383, 0.6645, 0.0003], ["Ga", 0.3406, 0.1612, 0.9978], ["Ga", 0.4958, 0.4895, 0.9978], ["Ga", 0.6616, 0.8285, 0.0022], ["Ga", 0.501, 0.9968, 0.9995], ["Ga", 0.6659, 0.3352, 0.9972], ["Ga", 0.8376, 0.6676, 0.0006], ["Ga", 0.8348, 0.1643, 0.0041], ["N", 0.1686, 0.6645, 0.0124], ["N", 0.336, 0.9964, 0.0149], ["N", 0.17, 0.1633, 0.0122], ["N", 0.3363, 0.4983, 0.0148], ["N", 0.4979, 0.8308, 0.0155], ["N", 0.5014, 0.3301, 0.0137], ["N", 0.665, 0.66, 0.0123], ["N", 0.8324, 0.9951, 0.0158], ["N", 0.6671, 0.1684, 0.0127], ["N", 0.8341, 0.4986, 0.014], ["N", 0.0033, 0.8326, 0.0148], ["N", 0.0029, 0.3318, 0.016], ["Ga", 0.1676, 0.6672, 0.056], ["Ga", 0.3339, 1.0, 0.0565], ["Ga", 0.1681, 0.1661, 0.0558], ["Ga", 0.3347, 0.5004, 0.0567], ["Ga", 0.4993, 0.8335, 0.0571], ["Ga", 0.5003, 0.333, 0.0558], ["Ga", 0.6658, 0.6647, 0.0558], ["Ga", 0.8333, 0.999, 0.0576], ["Ga", 0.6653, 0.1674, 0.056], ["Ga", 0.8325, 0.4992, 0.0564], ["Ga", 0.0007, 0.8331, 0.0569], ["Ga", 0.0009, 0.3337, 0.0577], ["N", 0.0, 0.5, 0.0705], ["N", 0.1667, 0.8333, 0.0705], ["N", 0.0, 0.0, 0.0705], ["N", 0.1667, 0.3333, 0.0705], ["N", 0.3333, 0.6667, 0.0705], ["N", 0.3333, 0.1667, 0.0705], ["N", 0.5, 0.5, 0.0705], ["N", 0.6667, 0.8333, 0.0705], ["N", 0.5, 0.0, 0.0705], ["N", 0.6667, 0.3333, 0.0705], ["N", 0.8333, 0.6667, 0.0705], ["N", 0.8333, 0.1667, 0.0705], ["Ga", 0.0, 0.5, 0.1131], ["Ga", 0.1667, 0.8333, 0.1131], ["Ga", 0.0, 0.0, 0.1131], ["Ga", 0.1667, 0.3333, 0.1131], ["Ga", 0.3333, 0.6667, 0.1131], ["Ga", 0.3333, 0.1667, 0.1131], ["Ga", 0.5, 0.5, 0.1131], ["Ga", 0.6667, 0.8333, 0.1131], ["Ga", 0.5, 0.0, 0.1131], ["Ga", 0.6667, 0.3333, 0.1131], ["Ga", 0.8333, 0.6667, 0.1131], ["Ga", 0.8333, 0.1667, 0.1131], ["N", 0.1667, 0.6667, 0.1271], ["N", 0.3333, 1.0, 0.1271], ["N", 0.1667, 0.1667, 0.1271], ["N", 0.3333, 0.5, 0.1271], ["N", 0.5, 0.8333, 0.1271], ["N", 0.5, 0.3333, 0.1271], ["N", 0.6667, 0.6667, 0.1271], ["N", 0.8333, 1.0, 0.1271], ["N", 0.6667, 0.1667, 0.1271], ["N", 0.8333, 0.5, 0.1271], ["N", 0.0, 0.8333, 0.1271], ["N", 1.0, 0.3333, 0.1271], ["Ga", 0.1667, 0.6667, 0.1697], ["Ga", 0.3333, 1.0, 0.1697], ["Ga", 0.1667, 0.1667, 0.1697], ["Ga", 0.3333, 0.5, 0.1697], ["Ga", 0.5, 0.8333, 0.1697], ["Ga", 0.5, 0.3333, 0.1697], ["Ga", 0.6667, 0.6667, 0.1697], ["Ga", 0.8333, 1.0, 0.1697], ["Ga", 0.6667, 0.1667, 0.1697], ["Ga", 0.8333, 0.5, 0.1697], ["Ga", 0.0, 0.8333, 0.1697], ["Ga", 1.0, 0.3333, 0.1697], ["N", 0.0, 0.5, 0.1836], ["N", 0.1667, 0.8333, 0.1836], ["N", 0.0, 0.0, 0.1836], ["N", 0.1667, 0.3333, 0.1836], ["N", 0.3333, 0.6667, 0.1836], ["N", 0.3333, 0.1667, 0.1836], ["N", 0.5, 0.5, 0.1836], ["N", 0.6667, 0.8333, 0.1836], ["N", 0.5, 0.0, 0.1836], ["N", 0.6667, 0.3333, 0.1836], ["N", 0.8333, 0.6667, 0.1836], ["N", 0.8333, 0.1667, 0.1836], ["Ga", 0.0, 0.5, 0.2263], ["Ga", 0.1667, 0.8333, 0.2263], ["Ga", 0.0, 0.0, 0.2263], ["Ga", 0.1667, 0.3333, 0.2263], ["Ga", 0.3333, 0.6667, 0.2263], ["Ga", 0.3333, 0.1667, 0.2263], ["Ga", 0.5, 0.5, 0.2263], ["Ga", 0.6667, 0.8333, 0.2263], ["Ga", 0.5, 0.0, 0.2263], ["Ga", 0.6667, 0.3333, 0.2263], ["Ga", 0.8333, 0.6667, 0.2263], ["Ga", 0.8333, 0.1667, 0.2263], ["N", 0.1667, 0.6667, 0.2402], ["N", 0.3333, 1.0, 0.2402], ["N", 0.1667, 0.1667, 0.2402], ["N", 0.3333, 0.5, 0.2402], ["N", 0.5, 0.8333, 0.2402], ["N", 0.5, 0.3333, 0.2402], ["N", 0.6667, 0.6667, 0.2402], ["N", 0.8333, 1.0, 0.2402], ["N", 0.6667, 0.1667, 0.2402], ["N", 0.8333, 0.5, 0.2402], ["N", 0.0, 0.8333, 0.2402], ["N", 1.0, 0.3333, 0.2402], ["H", 0.3333, 1.0, 0.2624], ["H", 0.1667, 0.1667, 0.2624], ["H", 0.3333, 0.5, 0.2624], ["H", 0.5, 0.8333, 0.2624], ["H", 0.6667, 0.6667, 0.2624], ["H", 0.6667, 0.1667, 0.2624], ["H", 0.8333, 0.5, 0.2624], ["H", 0.0, 0.8333, 0.2624], ["H", 1.0, 0.3333, 0.2624], ["O", 0.7693, 0.0112, 0.9169], ["Al", 0.5373, 0.6234, 0.8867], ["Al", 0.525, 0.3444, 0.7376], ["O", 0.6574, 0.8595, 0.9634], ["O", 0.5487, 0.4254, 0.7023], ["O", 0.9534, 0.9535, 0.9613], ["O", 0.2602, 0.4932, 0.9095], ["O", 0.9938, 0.2889, 0.9111], ["O", 0.5434, 0.4596, 0.7671], ["O", 0.1147, 0.7751, 0.8187], ["O", 0.9692, 0.4549, 0.9613], ["O", 0.1063, 0.6747, 0.7005], ["Al", 0.9961, 0.3523, 0.671], ["O", 0.0395, 0.0021, 0.6485], ["Al", 0.8747, 0.7979, 0.7261], ["O", 0.4612, 0.6559, 0.855], ["O", 0.7832, 0.2165, 0.7783], ["Al", 0.4137, 0.5295, 0.7612], ["O", 0.2226, 0.2166, 0.906], ["Al", 0.7186, 0.8943, 0.8865], ["Al", 0.6182, 0.1211, 0.7575], ["O", 0.8552, 0.2507, 0.8389], ["O", 0.0165, 0.4799, 0.8704], ["Al", 0.1982, 0.9581, 0.8282], ["O", 0.9721, 0.4587, 0.7471], ["Al", 0.8525, 0.511, 0.9464], ["O", 0.3493, 0.8264, 0.9205], ["Al", 0.5301, 0.6366, 0.8224], ["Al", 0.0044, 0.8385, 0.6628], ["Al", 0.6351, 0.4474, 0.7991], ["O", 0.6409, 0.5648, 0.8263], ["Al", 0.5857, 0.8206, 0.7246], ["Al", 0.3286, 0.4909, 0.9447], ["O", 0.3597, 0.4407, 0.7268], ["O", 0.3476, 0.1976, 0.7435], ["Al", 0.4511, 0.5161, 0.693], ["Tm", 0.9848, 0.7383, 0.7808], ["O", 0.9193, 0.1118, 0.6856], ["O", 0.5126, 0.4678, 0.899], ["O", 0.8924, 0.6035, 0.8554], ["O", 0.6654, 0.378, 0.6474], ["Al", 0.1661, 0.6693, 0.665], ["O", 0.8251, 0.2373, 0.6498], ["O", 0.1382, 0.8046, 0.649], ["O", 0.8841, 0.6433, 0.7324], ["O", 0.6204, 0.971, 0.8713], ["O", 0.1939, 0.0353, 0.796], ["O", 0.5813, 0.2829, 0.8119], ["Al", 0.5006, 0.1061, 0.8117], ["O", 0.6059, 0.9477, 0.6968], ["O", 0.3201, 0.9374, 0.6975], ["O", 0.72, 0.7375, 0.8736], ["Al", 0.1933, 0.052, 0.8945], ["O", 0.8958, 0.8058, 0.819], ["O", 0.884, 0.8502, 0.7631], ["Al", 0.2858, 0.0433, 0.7653], ["Al", 0.8168, 0.3834, 0.7672], ["O", 0.357, 0.0751, 0.9072], ["O", 0.3314, 0.7016, 0.6515], ["Al", 0.0135, 0.8427, 0.9445], ["O", 0.6653, 0.8633, 0.6512], ["O", 0.9076, 0.0624, 0.8108], ["O", 0.8845, 0.6757, 0.9609], ["Al", 0.764, 0.9597, 0.6836], ["O", 0.5568, 0.7577, 0.9103], ["Al", 0.9974, 0.3176, 0.948], ["O", 0.5614, 0.2047, 0.6877], ["Al", 0.014, 0.0905, 0.8458], ["O", 0.4861, 0.966, 0.9602], ["O", 0.8476, 0.7045, 0.6512], ["O", 0.7273, 0.3261, 0.8956], ["O", 0.4583, 0.459, 0.6551], ["O", 0.0606, 0.8994, 0.9099], ["O", 0.8758, 0.1613, 0.965], ["Al", 0.8338, 0.889, 0.7966], ["O", 0.6509, 0.803, 0.8048], ["O", 0.6129, 0.961, 0.7527], ["Tm", 0.7861, 0.1688, 0.8854], ["Al", 0.0299, 0.3765, 0.843], ["Al", 0.8196, 0.9916, 0.9502], ["Al", 0.7256, 0.2915, 0.6708], ["Al", 0.8636, 0.4826, 0.8837], ["O", 0.3864, 0.5255, 0.8007], ["O", 0.0993, 0.2897, 0.6489], ["O", 0.5177, 0.7121, 0.7556], ["O", 0.482, 0.6882, 0.6951], ["O", 0.1114, 0.5211, 0.8192], ["O", 0.6042, 0.017, 0.8111], ["Al", 0.1544, 0.3179, 0.8948], ["Al", 0.9478, 0.5407, 0.7157], ["O", 0.3828, 0.7638, 0.8044], ["O", 0.4864, 0.9734, 0.6493], ["O", 0.4508, 0.0602, 0.7741], ["O", 0.655, 0.294, 0.7456], ["O", 0.1679, 0.8736, 0.751], ["Al", 0.7968, 0.6862, 0.8461], ["Al", 0.4987, 0.827, 0.6683], ["O", 0.1005, 0.255, 0.7473], ["O", 0.1087, 0.282, 0.8559], ["O", 0.4455, 0.4429, 0.959], ["O", 0.1376, 0.0335, 0.8554], ["Al", 0.3463, 0.9759, 0.9396], ["Al", 0.1627, 0.847, 0.7138], ["Al", 0.4214, 0.0554, 0.6723], ["O", 0.3796, 0.1413, 0.9605], ["O", 0.2179, 0.7317, 0.8671], ["Al", 0.0735, 0.6404, 0.8438], ["O", 0.6834, 0.3827, 0.9576], ["O", 0.2396, 0.5376, 0.761], ["O", 0.3721, 0.0043, 0.8367], ["Al", 0.0805, 0.1501, 0.6714], ["O", 0.9481, 0.5826, 0.9146], ["O", 0.3707, 0.6569, 0.9603], ["Al", 0.5404, 0.8486, 0.784], ["Al", 0.7891, 0.131, 0.8106], ["Tm", 0.4285, 0.8477, 0.8509], ["O", 0.8786, 0.0258, 0.8695], ["Tm", 0.1741, 0.6401, 0.9077], ["Al", 0.263, 0.5871, 0.7972], ["O", 0.0479, 0.5103, 0.6483], ["O", 0.0217, 0.872, 0.7008], ["O", 0.8645, 0.3991, 0.6922], ["O", 0.1124, 0.4269, 0.7002], ["O", 0.1649, 0.3678, 0.9622], ["Al", 0.4945, 0.8208, 0.94], ["Al", 0.2324, 0.254, 0.7281], ["Al", 0.5086, 0.33, 0.6683], ["Tm", 0.4842, 0.3008, 0.9243], ["O", 0.2223, 0.1992, 0.6929], ["Al", 0.1072, 0.4109, 0.738], ["O", 0.7528, 0.8375, 0.7113], ["O", 0.8153, 0.5136, 0.7886], ["O", 0.1728, 0.8625, 0.9598], ["O", 0.3812, 0.1667, 0.6498]]}, "definitions": "The barrier for holes is the channel's valence edge less the insulator's, and that for electrons is the insulator's conduction edge less the channel's. By our own rule, the glass's valence edge passes over one filled level for every 20 anions, which in oxides usually puts it 0.2 to 0.7 eV under the highest, and with nitrogen can put it further. Its conduction edge passes over up to as many empty levels that are spread over fewer than ten atoms.", "run_times": ["r²SCAN and HSE06 on the channel's crystal in our DFT code (4 atoms): 11 s on 16 vCPUs (Intel Xeon).", "melt, quench and vibrations of the glass with PET-MAD, 6 runs (120 atoms): 2,430 to 3,063 s each on 4 vCPUs (AMD EPYC).", "r²SCAN relaxation of the glass in our DFT code, 6 runs (120 atoms): 122 to 1,299 s each on 16 vCPUs (AMD EPYC, Intel Xeon).", "levels of the glass in our DFT code, once with HSE06 and twice with dielectric-dependent PBE0, 6 runs (120 atoms): 154 to 300 s each on 16 vCPUs (AMD EPYC, Intel Xeon).", "melt and quench of the insulator on the channel with PET-MAD, 10 runs (302 atoms): 809 to 3,175 s each on 16 vCPUs (AMD EPYC, Intel Xeon).", "r²SCAN relaxation of the stack in our DFT code, 10 runs (392 atoms): 352 to 1,225 s each on 16 vCPUs (AMD EPYC, Intel Xeon)."]}